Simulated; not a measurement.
{"formula": "PaCo2Ni", "space_group": "P4/mmm", "property": "orbital make-up of the electronic states", "method": {"name": "r²SCAN, with Löwdin's projections of the states", "program": "our DFT code", "known_error": "In our tests on 61 crystals, our DFT code and VASP agreed within 0.05 eV on a centre and 1 point on a share nine times in ten, but another choice of orbitals often changes a share by 10 to 60% of itself, and typically moves a centre by 0.1 eV, or by 0.3 for an early metal's d and 0.7 for a metal's p."}, "notes": ["Our DFT code projects the states on free atoms' orbitals, made orthogonal by Löwdin's method, and our own script averages over energy, so counts and shares are approximate.", "A shell's centre is the mean energy of the middle 80% of its filled states, over all its element's atoms, and its marks are the means around their 10% and 90% points. Its count includes its share of the bonds, so a formally empty shell has one too.", "Energies are from the Fermi level, and states are counted down to −12 eV, or −17 for Pa 6d. A shell may have gaps between its marks, so its centre is a mean and needn't be a level. Weight in a distant band can pull a mark far out, and the centre too.", "In reality the 5f states of Pa are much changed by spin–orbit coupling and by correlation, which are left out, so their figures are only a rough guide.", "Densities of states are of both spins, and are converged to about 5%, except beside narrow peaks and in dips. Those at the Fermi level are averaged over about 0.1 eV, so beside a steep edge they take in its tail.", "The rest of the states lies in shells that aren't named, such as most elements' outer s, or in no orbital, as between the atoms. Most metals' empty p shells aren't projected on, so their neighbours' counts and shares take in part of that weight.", "The d shell of Pa is wide enough to take in part of the neighbours' states, so its weight in the filled states and at the Fermi level can be too high.", "The remaining notes are on the crystal's structure and ground state.", "Few compounds of Pa have been made, so a missing competing phase is likelier than usual.", "r²SCAN puts the magnetic metals Cr, Fe and Co too low in energy beside many of their compounds, so one that has been made can seem unstable, most of all where that element is among its competing phases.", "DFT can miss strong correlation in the 5f bands of protactinium, so the real states at the Fermi level may be quite different.", "r²SCAN can give a metal moments that are too large, or that the real one lacks, and can choose the wrong order."], "structure": {"cell": {"a": 3.846, "c": 3.681}, "sites": [["Pa", "1a", 0, 0, 0], ["Co", "2e", 0, 0.5, 0.5], ["Ni", "1c", 0.5, 0.5, 0]], "relaxed_in": "r²SCAN", "starting_structure": "a calculated one from the Open Quantum Materials Database"}, "values": {"filled_shells": {"Pa 6d": {"electrons_per_atom": 3.7, "centre_eV": -3.61, "lower_mark_eV": -5.1, "upper_mark_eV": -1.4}, "Pa 5f": {"electrons_per_atom": 1.8, "centre_eV": -2.1, "lower_mark_eV": -3.5, "upper_mark_eV": -0.8}, "Co 3d": {"electrons_per_atom": 7.9, "centre_eV": -2.04, "lower_mark_eV": -3.8, "upper_mark_eV": -0.9}, "Ni 3d": {"electrons_per_atom": 8.8, "centre_eV": -2.47, "lower_mark_eV": -3.9, "upper_mark_eV": -1.2}}, "states_at_the_fermi_level_per_eV_per_atom": 0.62, "mean_states_per_eV_per_atom_in_ranges_from_the_fermi_level": {"−1.5 to 0 eV": 1.35, "−0.3 to 0 eV": 0.42, "0 to 0.3 eV": 0.61, "0 to 1.5 eV": 0.9}, "shares_at_the_fermi_level_percent": {"Co 3d": 65, "Ni 3d": 18, "Pa 5f": 7, "Pa 6d": 5, "the rest": 6}, "states_at_the_fermi_level_per_eV_per_atom_of_its_element": {"Pa 6d": 0.12, "Pa 5f": 0.18, "Co 3d": 0.8, "Ni 3d": 0.43}}, "ground_state": {"method": "r²SCAN", "program": "our DFT code", "energy_above_hull_meV_per_atom": 39, "magnetic_order": "ferrimagnetic"}, "notes_on_the_results": {"notes": ["Within 1.5 eV of the Fermi level the density of states, per eV and atom and averaged over about 0.1 eV, is highest (2.93) at −1.45 eV. It stays above half of that from −2.43 to −0.83 eV, which reaches beyond those 1.5 eV. Within 1.5 eV of the Fermi level it is lowest (0.066) at +0.70 eV."]}, "run_times": {"this_property": ["Our DFT code, r²SCAN single point with density of states (4 atoms, 810 k-points, 5,202-point k-mesh for the density of states, spin-polarised): 64 s on 4 vCPUs (Intel Xeon)."]}}